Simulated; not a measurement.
{"formula": "ZnMoO4", "space_group": "P2/c", "property": "a calculation that gave no result", "of": {"calculation": "a search for hops in a learned potential", "settings": {"ion": "Zn", "by": "interstitial"}}, "method": {"name": "a search for hops in a learned potential, for the crystal as relaxed in r²SCAN", "program": "UPET 0.3.1, and the DFT code"}, "notes": ["The remaining notes are on the crystal's structure and ground state.", "The gap in r²SCAN is typically 20 to 30% too narrow, by our tests."], "structure": {"cell": {"a": 4.677, "b": 5.742, "c": 4.869, "beta": 90.12}, "sites": [["Zn", "2e", 0, 0.1873, 0.25], ["Mo", "2f", 0.5, 0.6898, 0.25], ["O", "4g", 0.2444, 0.1233, 0.5942], ["O", "4g", 0.2825, 0.3945, 0.0598]], "relaxed_in": "r²SCAN", "starting_structure": "a calculated one from the Materials Project"}, "ground_state": {"method": "r²SCAN", "program": "dft", "energy_above_hull_meV_per_atom": 0, "magnetic_order": "none"}, "notes_on_the_results": {"notes": ["No barrier is given for interstitial Zn, since the search in the learned potential failed to reach the saddle of a hop that may decide the barrier, and a second search, in PET-OMat, gave no sound path either. So DFT had no sound path to calculate. The search ran in the learned potential PET-MAD, in a supercell of 48 atoms that repeats every 8.9 Å, with the crystal's lattice held. The interstitial and its saddles were then relaxed again in a cell of 288 atoms (15.1 Å), whose energies are given. The potential has no notion of charge. The interstitial can rest in several forms. Form A is at (0.00, 0.59, 0.25), with 6 O at 2.00 to 2.10 Å and 2 Mo at 2.65 Å. Form B, which is 0.63 eV higher, is at (0.50, 0.12, 0.25), with 6 O at 2.05 Å and 3 Mo at 2.69 to 2.81 Å. Energies are counted from the interstitial's lowest form. The interstitial's lowest hops are one from form A to form A, of 2.63 Å in the bc plane, with its saddle at 1.07 eV; one from form A to form B, in which 2 atoms move, but not in step, by 2.37 and 2.29 Å, at 1.16 eV; one from form A to form B, in which 2 atoms move together, by 2.76 and 2.37 Å, at 1.23 eV; one from form A to form B, of 3.56 Å along ⟨110⟩, at 1.30 eV; one from form B to form B, in which 2 atoms move together, by 2.37 and 2.37 Å, at 1.30 eV. Of 23 candidate hops, 18 were followed to a saddle. As the potential relaxes them, without DFT, the hops that it followed to a saddle cross the crystal along c at 1.07 eV, which fails a check and may be far off. That figure doesn't count as a value. Halfway along, and roughly relaxed by the potential in the smaller cell, one hop whose saddle wasn't reached lies at 0.37 eV (though its saddle is probably over 0.49). The search broke down there, so that is no result. Its band had its highest image at 11.72 eV when given up, which is no result either. The search was then repeated with PET-OMat as the potential. As the potential relaxes them, without DFT, the hops that it followed to a saddle cross the crystal along c at 0.89 eV, which is at best an upper limit. That figure doesn't count as a value. Halfway along, and roughly relaxed by the potential in the smaller cell, one hop whose saddle wasn't reached lies at 0.10 eV (though its saddle is probably over 0.27). The search broke down there, so that is no result. Its band had its highest image at 16.91 eV when given up, which is no result either. Every barrier, place, length and energy here, but the perfect crystal's, comes from structures that the learned potential relaxed and DFT didn't. Fixed settings of the search for hops, unless a run says otherwise: BFGS relaxes the defect's forms to 0.015 eV/Å or for 150 steps, whichever comes first. Each hop is first relaxed halfway along, in up to 5 of the roomiest ways past the atoms in between. Only hops that may bear on a barrier, and a few more, get a band, by one of those ways. Another way gets one only if its middle lies below that band's top, so a lower way can be missed. A band starts with 5 to 9 images between its ends, and has springs of 1 eV/Å² and the improved tangent. FIRE moves it to 0.3 eV/Å or for 25 steps, and then, with its top image climbing and looser limits for the others, to 0.04 eV/Å or for 80 steps. A band that passes a resting place is split there. A top image that hasn't settled is then moved on its own, by BFGS. A hop is given up if its ends relax to other places, if over 0.12 eV/Å is left on its top image, or if an atom jumps over 2.2 Å between images. In a larger cell BFGS relaxes each form and saddle to 0.01 eV/Å or for 110 steps, with a saddle kept from moving along its band. Any band still running 120 minutes into the search is stopped, and so is any relaxation at 180 minutes. Within one search, any second potential only recalculates the energies, with no atom moved, and its figures aren't given here."]}, "run_times": {"this_calculation": ["The learned potential PET-MAD, relaxations and nudged elastic bands for an interstitial's hops, then single points of the smaller cell in PET-OMat (49 atoms, at least 18 paths, minima and saddles relaxed again with 289 atoms): 77 min on 16 vCPUs (AMD EPYC).", "The learned potential PET-OMat, relaxations and nudged elastic bands for an interstitial's hops, then single points of the smaller cell in PET-MAD (49 atoms, at least 18 paths, minima and saddles relaxed again with 289 atoms): 36 min on 16 vCPUs (AMD EPYC).", "Together these used 30 vCPU-hours."]}}